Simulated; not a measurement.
{"material": "amorphous Nb₄₇Ti₃₈Si₁₅ oxide", "nominal_atomic_percent": {"Nb": 14.53, "O": 69.09, "Si": 4.64, "Ti": 11.75}, "how_its_cells_were_made": "The learned potential PET-MAD-S 1.6 cooled 6 melts of about 99 atoms (starting temperature 3300 to 4200 K) at 72 to 93 K/ps, with its pressure corrected to DFT's, to 45% of their starting temperature, and then to 300 K in a few ps. VASP, in r²SCAN+rVV10 without spin, then relaxed each glass's atoms and volume at 0 K. Springs kept the hot anions from pairing. So fast a quench leaves more disorder than a real glass has, and the composition may really crystallise or unmix.", "cell": "Number 5 of 6. One cell's values scatter about the glass's.", "atoms_in_the_cell": {"Nb": 14, "O": 67, "Si": 4, "Ti": 12}, "structure": {"method": "A learned potential's quench, last relaxed in r²SCAN+rVV10 by our DFT code.", "cubic_cell_side_angstrom": 10.833, "positions_angstrom": {"Nb": [[7.64, 3.0, 7.47], [3.49, 10.67, 3.01], [7.45, 6.4, 8.88], [0.48, 9.41, 1.54], [4.83, 2.17, 9.56], [7.2, 5.84, 3.16], [4.98, 7.31, 6.29], [1.33, 5.85, 2.87], [1.74, 5.31, 9.97], [4.7, 5.55, 0.41], [10.7, 3.94, 7.97], [6.39, 0.03, 0.47], [7.09, 10.34, 5.78], [2.13, 2.55, 4.35]], "O": [[3.99, 8.85, 3.32], [8.09, 5.58, 4.78], [3.3, 1.82, 8.61], [3.39, 6.19, 10.01], [9.66, 8.72, 0.76], [10.17, 0.41, 1.11], [8.32, 10.49, 4.49], [8.17, 7.21, 2.52], [1.99, 4.14, 3.18], [2.56, 0.45, 4.46], [3.89, 1.88, 0.41], [5.24, 0.29, 2.13], [0.89, 2.07, 2.38], [9.23, 1.81, 3.31], [5.96, 2.64, 3.68], [3.37, 1.99, 2.71], [5.7, 0.8, 5.56], [4.94, 4.09, 1.64], [3.49, 6.25, 6.63], [7.86, 8.31, 9.61], [10.42, 0.23, 9.01], [9.18, 2.6, 8.84], [2.69, 6.51, 4.24], [1.49, 8.44, 5.84], [1.02, 7.78, 2.19], [1.2, 1.65, 10.4], [4.85, 3.98, 9.9], [0.69, 2.29, 7.63], [0.21, 5.78, 6.99], [0.44, 2.07, 4.98], [2.14, 4.05, 0.49], [9.62, 2.76, 0.81], [5.61, 6.49, 2.09], [5.4, 6.45, 4.55], [3.84, 2.65, 5.27], [9.24, 4.11, 6.75], [7.34, 4.56, 8.62], [10.46, 10.58, 6.0], [8.62, 6.63, 7.49], [7.96, 10.01, 7.44], [3.95, 8.89, 6.64], [6.45, 1.95, 8.5], [10.68, 5.31, 1.69], [0.05, 9.95, 3.36], [1.19, 9.41, 10.52], [6.87, 9.15, 1.12], [5.23, 10.83, 9.97], [6.08, 6.44, 10.46], [8.59, 6.13, 10.65], [7.93, 4.59, 1.98], [0.27, 5.95, 4.44], [1.81, 4.53, 8.33], [2.21, 10.51, 1.72], [6.29, 8.72, 5.54], [8.15, 0.16, 10.18], [3.15, 6.26, 1.77], [6.26, 3.36, 6.19], [10.36, 8.55, 8.55], [9.52, 7.91, 5.34], [8.38, 1.62, 6.24], [2.02, 10.51, 7.54], [1.87, 4.08, 5.66], [0.71, 6.87, 10.2], [2.1, 8.07, 8.37], [6.47, 1.97, 0.62], [10.56, 4.5, 9.79], [5.95, 6.93, 7.79]], "Si": [[5.42, 2.38, 5.19], [0.88, 8.27, 9.41], [2.4, 9.01, 7.07], [10.16, 1.76, 2.03]], "Ti": [[9.65, 1.13, 5.01], [8.95, 9.65, 8.86], [1.81, 5.78, 5.91], [1.53, 1.05, 8.6], [5.21, 2.37, 2.02], [4.14, 7.04, 3.18], [8.12, 7.89, 0.7], [9.49, 6.2, 5.86], [2.18, 2.28, 0.97], [9.61, 1.31, 10.17], [10.81, 9.17, 5.03], [9.36, 4.69, 0.71]]}}, "density": {"method": "The volume that VASP's r²SCAN+rVV10 gave after the learned potential's quench.", "known_error": "It was 4% from the measured density (root mean square) in 45 oxide glasses and dense films.", "g_per_cm3": 4.0}, "thermal_conductivity": {"method": "Calculated by the harmonic theory of Allen and Feldman, in r²SCAN+rVV10 without spin, by our plane-wave PAW DFT code. That relaxed the cell's atoms again at its volume, to 0.003 eV/Å, and found its force constants by perturbation theory, at 500 eV and Γ. They were interpolated to 4×4×4 wavevectors, with the long-ranged forces of the Born charges. A mode's diffusivity sums its couplings to the others by the heat flux, and we gave that sum's delta function a Gaussian's standard deviation of 1.2 meV, which is four spacings of the lower half of the modes. The modes have Bose–Einstein statistics, and the structure is frozen at every temperature. Anharmonicity, the long free paths of sound waves, any electrons' heat and a film's interfaces are left out.", "known_error": "It usually reads low, and it failed its check on films. For about 55 bulk oxide glasses at room temperature, it gave a median 0.8 of the measured value, and 0.65 to 1.1 for eight in ten. About a quarter of those were measured as diffusivities, which we multiplied by our own heat capacities. For 19 oxide and nitride films the median was 0.8 too, but that range was 0.5 to 1.6, and it predicted the changes between one laboratory's films no better than assuming none. In–Zn and In–Ga–Zn oxides read 0.45 to 0.75, and no oxide of Hf or Zr could be checked. Other temperatures are nearly unchecked, and the cold values can be much lower still, as Si₃N₄'s was at 100 K.", "at_300_k_w_per_m_k": 0.905, "along_x_y_and_z_at_300_k_w_per_m_k": [0.946, 0.907, 0.861], "by_temperature_w_per_m_k": {"100 K": 0.437, "150 K": 0.615, "200 K": 0.743, "250 K": 0.836, "300 K": 0.905, "400 K": 0.996, "500 K": 1.05, "600 K": 1.08}}, "dielectric_response": {"method": "Perturbation theory in r²SCAN+rVV10 by our DFT code, on a shifted 2×2×2 mesh, with the ions' part from the harmonic modes at Γ. One soft mode can dominate that part in a cell.", "known_error": "These weren't themselves checked against measurements. In 356 oxide cells both constants were a median 2% above those of a method in VASP, whose static constant erred by about 25% against measured oxides. That one was 1.6 to 1.8 times too high for five of nine films with much La or Zr, and only 0.4 to 0.6 of the four highest measured constants, those of Nb₂O₅, SrTa₂O₆, LaLuO₃ and a bismuth borate.", "electronic_dielectric_constant": 4.6, "static_dielectric_constant": 25.7, "mean_born_charges_e": {"Nb": 6.33, "O": -2.48, "Si": 4.08, "Ti": 5.12}}, "run_times": ["r²SCAN+rVV10 relaxation, perturbation theory with a field and Allen–Feldman sums in our DFT code (97 atoms): 621 s on 16 vCPUs (AMD EPYC)."]}